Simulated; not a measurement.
{"title": "Further dissociation, on bare Pt(111): first WCl₅ dissociates at its bond to Cl; and in this step the fragment gives Cl to the face", "sort": "further dissociation", "process": "Steps of this sort occur in chemical vapour and atomic layer deposition. These molecules and this surface are one of many combinations that were calculated for comparison, and need not be a working process.", "equation": "WCl₄* → WCl₃* + Cl*", "notation": "A star marks what is bound to the surface.", "surface": "bare Pt(111), carrying the product of WCl₅ → WCl₄* + Cl*. Its W atom is bonded to three Pt of the face's own", "molecules": ["WCl₅, tungsten pentachloride"], "series": [{"series": "on several surfaces: first WCl₅ dissociates at its bond to Cl; and in this step the fragment gives Cl to the face", "what_changes": "the surface", "here": "bare Pt(111)"}, {"series": "on bare Pt(111): first MCl₅ dissociates at its bond to Cl; and in this step the fragment gives Cl to the face", "what_changes": "the central atom M", "here": "W"}, {"series": "on bare Pt(111): WCl₅ loses one Cl after another, the first as it arrives from the gas", "what_changes": "the number of ligands already lost", "here": 1}], "method": {"slab": "The slab was cut from the bulk crystal, with 4 atomic layers. The lowest 2 are held at the bulk's places. The cell has r²SCAN+rVV10's own lattice constants. For this record DFT relaxed all but the 32 held atoms of the slab's 70 (Pt₆₄WCl₅), in a periodic cell of 11.10 by 11.10 Å at 120° (1.07 nm²) that is 22.5 Å high.", "dft": "Plane-wave PAW DFT in our DFT code, with a cutoff of 570 eV (around which the plane waves fade out), a 3×3 mesh of k-points centred on Γ, Gaussian smearing of 0.2 eV and a dipole correction. Structures were converged on r²SCAN+rVV10's own forces, to 0.03 eV/Å unless a doubt says otherwise, by our optimiser, in which a learned potential only chooses the next point. Each energy is then a single point with a search for lower electronic states, magnetic ones included. The values in rev-vdW-DF2 and RPBE are such single points on r²SCAN+rVV10's structures, and not those methods' own minima or saddles. RPBE has no dispersion term, so can put a state that dispersion binds, as it does a large adsorbed molecule, far too high.", "search": "Paths were searched with the potential PET-MAD (PET-MAD-S 1.6, learned from r²SCAN without spin), with D3(BJ) added. From 12 choices of reacting atoms it relaxed 189 poses with the bonds half made, tried to climb from 20 of them to saddles, and drove the bonds from 20 other starts, and found 33 paths, repeats included. The choices were of these sorts: towards a Pt atom bonded to one Cl and nine Pt; towards a Pt atom bonded to nine Pt and one W; towards a Pt atom bonded to nine Pt. A second learned potential made 148 further searches for saddles. 8 of the lowest paths were then tried in DFT. The record gives one that runs downhill from the gas if there is one, and otherwise the lowest, preferring those without side reactions. Each saddle has a negative curvature in DFT, and was followed down on both sides. A lower path, or another reaction altogether, may exist.", "zero_point_terms": "They are harmonic, from the vibrations of 3 atoms at and around the reacting bonds, with all the others held. Each is for r²SCAN+rVV10's own states, and needn't suit a method whose value is between others.", "warnings": "The optimiser's points go through the program's interface for dynamics, which can warn of a trajectory's energy whenever the search jumps to an unrelated structure. A real change of electronic state at a given structure shows against its single point, and is then listed as a doubt."}, "known_errors": ["This sort of step hasn't been checked against measurements. Where 17 of our saddles' energies from the gas were set against experiments, mostly for small molecules on silicon and metals, r²SCAN+rVV10 was off by 0.38 eV on average (70% of their mean size), and too low in 16. On the same structures the error was 0.30 eV (55%) in rev-vdW-DF2, 0.28 eV (51%) in RPBE.", "In 97 random steps of this kind, searched with one potential, a second search with twice the tries found a path more than 0.1 eV lower, or one with no barrier, in 16, where barriers averaged 0.9 eV. Three slower ones hadn't ended, and neither search can find a mechanism that wasn't among its routes.", "On our structures, mostly of non-metals, VASP's single points repeated 133 of r²SCAN+rVV10's barriers to 0.008 eV on average (1% of their mean size), and 159 reaction energies to 0.012 eV (1%). A finer k-mesh moved such values by under 0.01 eV on average (under 1%), and by 0.17 eV at most.", "Energies are electronic ones, extrapolated to no smearing, with no zero-point, thermal or entropy terms and no spin–orbit coupling. They hold for this slab and coverage, and the slab's size wasn't varied for this case."], "doubts": ["Some of these results are doubtful; see the notes after them."], "reacting_bonds": {"site_and_mechanism": "towards a Pt atom bonded to nine Pt", "bonds_to_break": ["W65–Cl69"], "pairs_that_the_search_drew_together": ["Cl69–Pt53"]}, "outcome": "One saddle was found on the path.", "values": [{"quantity": "barrier", "definition": "The energy of the saddle less that of the surface before the step. The path itself starts 0.03 eV above the latter, and no barrier between those two was calculated.", "eV": {"r²SCAN+rVV10": 0.14, "rev-vdW-DF2": 0.18, "RPBE": 0.07}, "agreement": "The slab's 2 methods with dispersion span 0.04 eV, or 29% of r²SCAN+rVV10's value.", "zero_point_term_to_add_eV": {"r²SCAN+rVV10": -0.01}}, {"quantity": "reverse barrier", "definition": "The energy of the saddle less that of the path's end.", "eV": {"r²SCAN+rVV10": 0.21, "rev-vdW-DF2": 0.13, "RPBE": 0.08}, "agreement": "The slab's 2 methods with dispersion span 0.08 eV, or 38% of r²SCAN+rVV10's value.", "zero_point_term_to_add_eV": {"r²SCAN+rVV10": 0.0}}, {"quantity": "reaction energy", "definition": "The energy of the path's end less that of the surface before the step. It's negative where the step releases energy. The product is the minimum in which this path ends, and may not be the lowest.", "eV": {"r²SCAN+rVV10": -0.08, "rev-vdW-DF2": 0.05, "RPBE": -0.01}, "agreement": "The slab's 2 methods with dispersion disagree on the sign, and span 0.13 eV.", "zero_point_term_to_add_eV": {"r²SCAN+rVV10": 0.0}}], "rate_constants": {"about": "log₁₀ of rates in s⁻¹ over one saddle at one site, by harmonic transition-state theory. Each takes its method's energies, and r²SCAN+rVV10's quantum vibrations of the atoms that the zero-point terms cover, with those under 50 cm⁻¹ raised to that. The spread is that of the methods with dispersion. It isn't the whole error, since tunnelling, other paths, anharmonic motion and the other atoms' entropy are left out. None is given where a barrier is too low for the theory, or from a molecule that the method binds by under 3kT. They haven't been checked against measurements, and aren't rates of growth or etching.", "tables": [{"of": "From the surface before the step over the saddle.", "rates": [{"celsius": 100, "log10_per_second": {"r²SCAN+rVV10": 10.7, "rev-vdW-DF2": 10.1, "RPBE": 11.7}, "spread_in_decades": 0.6}, {"celsius": 200, "log10_per_second": {"r²SCAN+rVV10": 11.1, "rev-vdW-DF2": 10.6, "RPBE": 11.8}, "spread_in_decades": 0.5}, {"celsius": 300, "log10_per_second": {"r²SCAN+rVV10": 11.4, "rev-vdW-DF2": 11.0, "RPBE": 12.0}, "spread_in_decades": 0.4}, {"celsius": 400, "log10_per_second": {"r²SCAN+rVV10": 11.6, "rev-vdW-DF2": 11.2, "RPBE": 12.1}, "spread_in_decades": 0.4}]}, {"of": "Backwards from the path's end over the saddle.", "rates": [{"celsius": 100, "log10_per_second": {"r²SCAN+rVV10": 9.7, "rev-vdW-DF2": 10.8, "RPBE": 11.6}, "spread_in_decades": 1.1}, {"celsius": 200, "log10_per_second": {"r²SCAN+rVV10": 10.3, "rev-vdW-DF2": 11.2, "RPBE": 11.8}, "spread_in_decades": 0.9}, {"celsius": 300, "log10_per_second": {"r²SCAN+rVV10": 10.7, "rev-vdW-DF2": 11.5, "RPBE": 11.9}, "spread_in_decades": 0.8}, {"celsius": 400, "log10_per_second": {"r²SCAN+rVV10": 11.0, "rev-vdW-DF2": 11.6, "RPBE": 12.0}, "spread_in_decades": 0.6}]}]}, "notes": ["A separate search over sites and conformers found no product of this equation alone that lies more than 0.05 eV below this path's."], "states": {"about": "All of these are r²SCAN+rVV10's, unless a key names another method. An atom's number is its place in the cell, and a bonded neighbour is any atom within about 1.3 times the sum of the covalent radii, which at a saddle can be a mere contact. Energies count from the surface before the step, with any arriving gas far away. An imaginary wavenumber is from DFT's curvature along a direction that the optimiser's model gave, so its size is a lower limit. A d band's centre is taken from 10 eV below the Fermi level to 5 eV above. The dipole is the whole cell's, and is positive where its positive end is on top.", "in_order": [{"state": "the surface before the step", "is": "a minimum", "energy_eV": 0.0, "lengths_Å": {"W65–Cl69": 2.28, "Cl69–Pt53": 3.92}, "bonded_neighbours_Å": {"Pt53": "9 Pt at 2.71 to 2.81", "W65": "Cl69 2.28, Cl70 2.28, Cl68 2.30, Cl66 2.64, Pt58 2.57, Pt57 2.63, Pt62 2.64", "Cl69": "W65 2.28"}, "bader_charges_e": {"Pt53": -0.04, "W65": 2.0, "Cl69": -0.44}, "work_function_eV": 5.69, "d_band_centres_from_the_fermi_level_eV": {"Pt53": -2.49, "W65": -1.11}, "dipole_e_Å": 0.07}, {"state": "the path's start", "is": "a minimum", "energy_eV": 0.03, "lengths_Å": {"W65–Cl69": 2.65, "Cl69–Pt53": 2.36}, "other_bonds_since_the_reactants": "Pt61–Cl66 parted"}, {"state": "the saddle", "is": "a saddle", "energy_eV": 0.14, "lengths_Å": {"W65–Cl69": 3.43, "Cl69–Pt53": 2.3}, "imaginary_wavenumber_per_cm": 51, "bonded_neighbours_Å": {"Pt53": "Cl69 2.30, 9 Pt at 2.75 to 2.84", "W65": "Cl68 2.25, Cl66 2.25, Cl70 2.28, Pt62 2.53, Pt58 2.60, Pt57 2.60", "Cl69": "Pt53 2.30"}, "bader_charges_e": {"Pt53": 0.14, "W65": 1.98, "Cl69": -0.4}, "work_function_eV": 5.66, "dipole_e_Å": 0.09, "other_bonds_since_the_reactants": "Pt61–Cl66 parted"}, {"state": "the path's end", "is": "a minimum", "energy_eV": -0.08, "lengths_Å": {"W65–Cl69": 4.85, "Cl69–Pt53": 2.46}, "bonded_neighbours_Å": {"Pt53": "Cl69 2.46, 9 Pt at 2.69 to 2.93", "W65": "Cl70 2.27, Cl66 2.27, Cl68 2.27, Pt62 2.55, Pt57 2.55, Pt58 2.55", "Cl69": "Pt53 2.46, Pt52 2.50, Pt49 2.50"}, "bader_charges_e": {"Pt53": 0.05, "W65": 1.98, "Cl69": -0.33}, "work_function_eV": 5.46, "dipole_e_Å": 0.21, "other_bonds_since_the_reactants": "Pt49–Cl69 and Pt52–Cl69 formed, and Pt61–Cl66 parted"}]}, "structures": {"about": "Positions in Å of the reacting groups and the atoms that hold them, with the vacuum along +z. The slab is periodic in its plane, so two bonded atoms may be printed a cell apart. The minima and saddles are r²SCAN+rVV10's.", "the path's start": "Pt49 -0.01 6.45 12.80; Pt52 1.42 3.98 12.80; Pt53 2.75 6.39 12.88; Pt57 5.53 6.42 12.87; Pt58 4.17 8.79 12.87; Pt62 6.93 8.81 12.94; W65 5.53 8.01 14.96; Cl66 6.20 6.12 16.05; Cl68 4.23 9.52 16.05; Cl69 3.25 6.68 15.17; Cl70 7.36 9.06 15.88", "the saddle": "Pt49 -0.02 6.45 12.79; Pt52 1.42 3.97 12.79; Pt53 2.73 6.38 12.88; Pt57 5.52 6.43 12.92; Pt58 4.17 8.78 12.92; Pt62 6.96 8.83 12.89; W65 5.67 8.08 14.93; Cl66 6.00 6.18 16.09; Cl68 4.18 9.33 16.09; Cl69 2.70 6.37 15.17; Cl70 7.43 9.10 15.96", "the path's end": "Pt49 -0.09 6.50 12.81; Pt52 1.42 3.88 12.81; Pt53 2.84 6.45 12.79; Pt57 5.56 6.42 12.93; Pt58 4.18 8.82 12.93; Pt62 6.96 8.83 12.93; W65 5.58 8.03 14.92; Cl66 5.57 6.09 16.09; Cl68 3.89 8.99 16.08; Cl69 1.39 5.61 14.61; Cl70 7.25 9.00 16.10"}, "notes_on_the_results": {"doubts": ["The program warned of the electronic state or energy of the surface before the step (unconfirmed nonmagnetic state).", "The program warned of the electronic state or energy of the path's start (unconfirmed nonmagnetic state).", "The program warned of the electronic state or energy of the saddle (unconfirmed nonmagnetic state).", "The program warned of the electronic state or energy of the path's end (unconfirmed nonmagnetic state)."]}, "run_times": ["search for the lowest product with the learned potential PET-MAD and D3(BJ), 2 runs (70 atoms): 317 to 543 s each on 16 vCPUs (AMD EPYC).", "first guesses at the step's saddles with the learned potential PET-MAD and D3(BJ), 2 runs (70 atoms): 179 to 283 s each on 16 vCPUs (AMD EPYC, Intel Xeon).", "relaxations with a learned potential, and not DFT, 2 runs (70 atoms): 10 to 39 s each on one shared H100.", "checks of the proposed structures with the learned potential PET-MAD and D3(BJ), 3 runs (70 atoms): 14 to 48 s each on 8 vCPUs (AMD EPYC, Intel Xeon).", "r²SCAN+rVV10 relaxation in our DFT code, with the learned potential PET-MAD choosing the steps, 10 runs (64 to 70 atoms): 132 to 2,277 s each on 16 vCPUs (AMD EPYC, Intel Xeon).", "r²SCAN+rVV10 single point in our DFT code, with a search for lower electronic states, 13 runs (64 to 70 atoms): 1,340 to 4,442 s each on 16 vCPUs (AMD EPYC, AMD EPYC 9755, Intel Xeon, Intel Xeon 6975P-C, Intel Xeon Platinum 8488C).", "r²SCAN+rVV10 relaxation of a molecule in our DFT code, with the learned potential PET-MAD choosing the steps (6 atoms): 1,051 s on 8 vCPUs (Intel Xeon).", "r²SCAN+rVV10 single point of a molecule in our DFT code, with a search for lower electronic states (6 atoms): 165 s on 8 vCPUs (Intel Xeon).", "search for the step's paths with the learned potential PET-MAD and D3(BJ) (70 atoms): 1,996 s on 16 vCPUs (AMD EPYC).", "searches for saddles and their ends with a learned potential, and not DFT, 3 runs (70 atoms): 13 to 115 s each on one shared H100.", "turning groups about their bonds, with no energies: 2 s on 4 vCPUs (AMD EPYC).", "r²SCAN+rVV10 search for saddles and their ends in our DFT code, with the learned potential PET-MAD choosing the steps (70 atoms): 5,031 s on 16 vCPUs (AMD EPYC).", "rev-vdW-DF2 single point in our DFT code, with a search for lower electronic states (70 atoms): 536 s on 16 vCPUs (AMD EPYC 9755).", "RPBE single point in our DFT code, with a search for lower electronic states (70 atoms): 336 s on 16 vCPUs (AMD EPYC).", "rev-vdW-DF2 single points on 2 structures in our DFT code, with a search for lower electronic states (70 atoms): 1,000 s on 16 vCPUs (Intel Xeon).", "RPBE single points on 2 structures in our DFT code, with a search for lower electronic states (70 atoms): 1,425 s on 16 vCPUs (Intel Xeon).", "r²SCAN+rVV10 force constants by finite differences in our DFT code, 3 runs (70 atoms): 671 to 1,085 s each on 16 vCPUs (AMD EPYC, AMD EPYC 9755)."]}